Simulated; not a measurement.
{"formula": "TiFeCo2Ir2Ga2", "space_group": "P-4m2", "property": "orbital make-up of the electronic states", "method": {"name": "r²SCAN, with Löwdin's projections of the states", "program": "our DFT code", "known_error": "In our tests on 61 crystals, our DFT code and VASP agreed within 0.05 eV on a centre and 1 point on a share nine times in ten, but another choice of orbitals often changes a share by 10 to 60% of itself, and typically moves a centre by 0.1 eV, or by 0.3 for an early metal's d and 0.7 for a metal's p."}, "notes": ["Our DFT code projects the states on free atoms' orbitals, made orthogonal by Löwdin's method, and our own script averages over energy, so counts and shares are approximate.", "A shell's centre is the mean energy of the middle 80% of its filled states, over all its element's atoms, and its marks are the means around their 10% and 90% points. Its count includes its share of the bonds, so a formally empty shell has one too.", "Energies are from the Fermi level, and states are counted down to −12 eV, or −17 for Ti 3d, Ga 4s and Ga 4p. A shell may have gaps between its marks, so its centre is a mean and needn't be a level. Weight in a distant band can pull a mark far out, and the centre too.", "Densities of states are of both spins, and are converged to about 5%, except beside narrow peaks and in dips. Those at the Fermi level are averaged over about 0.1 eV, so beside a steep edge they take in its tail.", "The rest of the states lies in shells that aren't named, such as most elements' outer s, or in no orbital, as between the atoms. Most metals' empty p shells aren't projected on, so their neighbours' counts and shares take in part of that weight.", "These states are calculated without spin–orbit coupling, which would split Ir 5d.", "The remaining notes are on the crystal's structure and ground state.", "r²SCAN puts the magnetic metals Cr, Fe and Co too low in energy beside many of their compounds, so one that has been made can seem unstable, most of all where that element is among its competing phases.", "r²SCAN can give a metal moments that are too large, or that the real one lacks, and can choose the wrong order."], "values": {"filled_shells": {"Ti 3d": {"electrons_per_atom": 2.9, "centre_eV": -2.93, "lower_mark_eV": -5.8, "upper_mark_eV": -0.9}, "Fe 3d": {"electrons_per_atom": 6.5, "centre_eV": -3.79, "lower_mark_eV": -5.7, "upper_mark_eV": -1.6}, "Co 3d": {"electrons_per_atom": 7.8, "centre_eV": -2.33, "lower_mark_eV": -4.4, "upper_mark_eV": -1.0}, "Ir 5d": {"electrons_per_atom": 8.1, "centre_eV": -3.58, "lower_mark_eV": -5.7, "upper_mark_eV": -1.6}, "Ga 4s": {"electrons_per_atom": 1.2, "centre_eV": -8.08, "lower_mark_eV": -9.9, "upper_mark_eV": -3.3}, "Ga 4p": {"electrons_per_atom": 2.6, "centre_eV": -4.34, "lower_mark_eV": -7.0, "upper_mark_eV": -1.3}}, "states_at_the_fermi_level_per_eV_per_atom": 0.18, "mean_states_per_eV_per_atom_in_ranges_from_the_fermi_level": {"−1.5 to 0 eV": 0.62, "−0.3 to 0 eV": 0.2, "0 to 0.3 eV": 0.21, "0 to 1.5 eV": 0.72}, "shares_at_the_fermi_level_percent": {"Ir 5d": 24, "Ga 4p": 24, "Ti 3d": 19, "Co 3d": 16, "Fe 3d": 4, "Ga 4s": 2, "the rest": 11}, "states_at_the_fermi_level_per_eV_per_atom_of_its_element": {"Ti 3d": 0.27, "Fe 3d": 0.054, "Co 3d": 0.12, "Ir 5d": 0.18, "Ga 4s": 0.018, "Ga 4p": 0.17}}, "structure": {"cell": {"a": 4.215, "c": 5.927}, "sites": [["Ti", "1a", 0, 0, 0], ["Fe", "1c", 0.5, 0.5, 0.5], ["Co", "2g", 0, 0.5, 0.2618], ["Ir", "2g", 0, 0.5, 0.7491], ["Ga", "1b", 0.5, 0.5, 0], ["Ga", "1d", 0, 0, 0.5]], "relaxed_in": "r²SCAN", "starting_structure": "a calculated one from the Open Quantum Materials Database"}, "ground_state": {"method": "r²SCAN", "program": "our DFT code", "energy_above_hull_meV_per_atom": 25, "magnetic_order": "ferromagnetic"}, "notes_on_the_results": {"notes": ["Within 1.5 eV of the Fermi level the density of states, per eV and atom and averaged over about 0.1 eV, is highest (1.79) at the lower end of that range. Within 1.5 eV of the Fermi level it is lowest (0.18) at −0.05 eV."]}, "run_times": {"this_property": ["Our DFT code, r²SCAN single point with density of states (8 atoms, 486 k-points, 2,816-point k-mesh for the density of states, spin-polarised): 53 s on 16 vCPUs (AMD EPYC)."]}}